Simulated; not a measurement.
{"formula": "Yb2Ru3RhSi4", "space_group": "P-4m2", "property": "Mössbauer parameters", "of": {"nucleus": "99Ru"}, "method": {"name": "r²SCAN", "program": "dft", "known_error": "In our tests its isomer shifts missed 11 measured ones by 0.06 mm/s on average, of a range of 1.9."}, "notes": ["The parameters are for atoms at rest. Velocities are for the γ ray of 89.4 keV. The coupling is eQVzz, for the excited level's tabulated quadrupole moment Q of +231 mb (Stone, IAEA, INDC(NDS)-0833, 2021). A site's number counts its element's sites in the structure's order.", "The hyperfine field rests on the calculated magnetic order, leaves out its orbital and dipolar parts, which can be as large, and isn't given as a value. In our tests on two oxides, with parallel spins, it was 0.9 and 2.9 times the measured one.", "The isomer shift is against Ru metal, from the density at the nucleus by a straight line that is fitted to the measured shifts of 11 sites. Four of those are complex ions, which we calculated in salts of our own choice. We haven't compared this nucleus's calculated couplings with measured ones.", "Spin–orbit coupling is left out, which can move the gradients at and beside Yb. In our tests it moved some heavy elements' by next to nothing, and Bi's in Bi₂Se₃ by over half.", "The gradients are those of the magnetic state, whose order, uneven filling of the orbitals or slight distortion can give a site a gradient or an asymmetry that the structure's symmetry forbids.", "The remaining notes are on the crystal's structure and ground state.", "r²SCAN binds trivalent Yb too weakly, by about 0.6 eV for each Yb atom beyond its usual error, and divalent YbCl₂ by 0.4, in our tests against measurement. It also puts Yb's filled 4f levels too high, which narrows the gap of a compound of divalent Yb or closes it."], "caution": "The crystal's structure or ground state is in some doubt; see the notes after the results.", "values": {"sites": {"Ru1": {"isomer_shift_mm_per_s": -0.28, "quadrupole_coupling_mm_per_s": 0.6, "Vzz_1e21_V_per_m2": 7.77, "asymmetry": 0, "Vzz_axis": "along c", "contact_hyperfine_field_T": null}, "Ru2": {"isomer_shift_mm_per_s": -0.28, "quadrupole_coupling_mm_per_s": 0.6, "Vzz_1e21_V_per_m2": 7.72, "asymmetry": 0, "Vzz_axis": "along c", "contact_hyperfine_field_T": null}, "Ru3": {"isomer_shift_mm_per_s": -0.32, "quadrupole_coupling_mm_per_s": 0.13, "Vzz_1e21_V_per_m2": 1.71, "asymmetry": 0, "Vzz_axis": "along c", "contact_hyperfine_field_T": null}}, "mean_isomer_shift_mm_per_s": -0.29}, "structure": {"cell": {"a": 4.13, "c": 9.647}, "sites": [["Yb", "2g", 0, 0.5, 0.2473], ["Ru", "1a", 0, 0, 0], ["Ru", "1b", 0.5, 0.5, 0], ["Ru", "1c", 0.5, 0.5, 0.5], ["Rh", "1d", 0, 0, 0.5], ["Si", "2g", 0, 0.5, 0.6205], ["Si", "2g", 0, 0.5, 0.8825]], "relaxed_in": "r²SCAN", "starting_structure": "a guess, made by putting other elements into another crystal's structure, and relaxing or resizing it with learned potentials"}, "ground_state": {"method": "r²SCAN", "program": "dft", "energy_above_hull_meV_per_atom": 3, "magnetic_order": "ferromagnetic", "kind_of_order_is_decided_in_this_method": false}, "notes_on_the_results": {"notes": ["At Ru1 the calculation gives a contact hyperfine field of −1.8 T, counted as positive along the crystal's net spin moment.", "At Ru2 the calculation gives a contact hyperfine field of −0.7 T, counted as positive along the crystal's net spin moment.", "At Ru3 the calculation gives a contact hyperfine field of −0.3 T, counted as positive along the crystal's net spin moment.", "By Löwdin's projections, Ru1's d orbitals hold 7.56 electrons, and dxy + dx²−y² − (dxz + dyz)/2 − dz² is −0.13, with z along the axis of Vzz; Ru2's d orbitals hold 7.56 electrons, and dxy + dx²−y² − (dxz + dyz)/2 − dz² is −0.15, with z along the axis of Vzz; Ru3's d orbitals hold 7.55 electrons, and dxy + dx²−y² − (dxz + dyz)/2 − dz² is −0.20, with z along the axis of Vzz. These counts move charge from anions to cations, so they compare only between sites with like neighbours, and to about 0.03 electron. A positive imbalance makes Vzz more positive, but uneven p orbitals, which aren't counted, often outweigh it.", "The remaining notes are on the crystal's structure and ground state.", "The magnetic order is undecided, since the lowest states are too close to rank with confidence. DFT often gives a metal weak moments that the real one lacks, so this one's may not be real.", "Spin–orbit coupling takes the ground state's density of states at the Fermi level from 1.12 to 1.38 per eV per atom. So large a change may come from a sharp peak, and is then unreliable.", "Spin–orbit coupling takes the ground state's largest spin moment from 0.34 to 0.22 μB."]}, "run_times": {"this_property": ["r²SCAN single point with electric field gradients, 2 runs (10 atoms, spin-polarised): 2.2 min (1,152 k-points) and 5.3 min (2,352 k-points) on 16 vCPUs (Intel Xeon).", "r²SCAN single point (10 atoms, 576 k-points, spin-polarised): 2.4 min on 16 vCPUs (Intel Xeon).", "Together these used 2.6 vCPU-hours."]}}